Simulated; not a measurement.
{"formula": "Hg4CdTeSe4", "space_group": "I-4m2", "property": "phonon spectrum", "method": {"name": "harmonic phonons by finite displacements in r²SCAN+rVV10", "program": "Our DFT code for the forces and phonopy 4.13 for the interpolation, with our own scripts for the force constants and sums", "known_error": "In our tests of r²SCAN, 11 of 136 crystals with a measured structure had an imaginary mode, and in 7 crystals whose lowest mode was at 20i to 73i cm⁻¹, VASP's lay within 9 cm⁻¹ of it."}, "notes": ["The electrons are smeared by 0.15 eV, which weakens any anomaly that comes from the Fermi surface.", "The zone's boundary is listed only where a wave doubles the cell.", "The k-points can move a metal's low modes far: in our tests a denser mesh raised one by half in one metal, and made a large imaginary one real in another.", "A negative frequency is an imaginary one.", "Wavevectors q are in the reciprocal axes of the conventional cell.", "The values leave out spin–orbit coupling."], "caution": "Some of these results are doubtful; see the notes after them.", "values": {"has_imaginary_modes": null, "highest_frequency_cm-1": 186, "optical_frequencies_at_gamma_cm-1": [5, 5, 20, 20, 21, 21, 31, 31, 56, 58, 91, 100, 116, 116, 127, 138, 138, 146, 146, 149, 159, 159, 164, 168, 178, 180, 180], "frequencies_at_zone_boundary_cm-1": {"q = (0, 0, 1)": [-1, -1, 15, 15, 16, 16, 21, 21, 28, 30, 30, 32, 75, 84, 104, 117, 117, 137, 137, 141, 147, 147, 159, 159, 161, 163, 168, 180, 180, 181], "q = (1/2, 1/2, 0)": [6, 8, 12, 15, 17, 19, 21, 33, 35, 43, 90, 90, 93, 115, 116, 138, 139, 139, 161, 163, 164, 167, 167, 168, 168, 173, 174, 175, 175, 185], "q = (1/2, 0, 1/2)": [14, 15, 18, 20, 21, 21, 25, 31, 33, 37, 79, 80, 80, 94, 104, 123, 132, 140, 144, 147, 149, 156, 157, 158, 163, 174, 175, 177, 179, 186]}, "dispersion_cm-1": {"(ζ, 0, 0)": {"ζ = 0": [0, 0, 0, 5, 5, 20, 20, 21, 21, 31, 31, 56, 58, 91, 100, 116, 116, 127, 138, 138, 146, 146, 149, 159, 159, 164, 168, 178, 180, 180], "ζ = 1/6*": [-16, 8, 11, 18, 20, 20, 21, 29, 31, 36, 41, 64, 68, 88, 99, 118, 124, 131, 139, 145, 146, 147, 154, 157, 159, 163, 169, 175, 180, 183], "ζ = 1/2*": [14, 15, 18, 20, 20, 21, 25, 32, 33, 37, 79, 80, 81, 94, 103, 123, 132, 140, 144, 147, 149, 156, 157, 159, 163, 174, 176, 177, 179, 185], "ζ = 1": [-1, -1, 15, 15, 16, 16, 21, 21, 28, 30, 30, 32, 75, 84, 104, 117, 117, 137, 137, 141, 147, 147, 159, 159, 161, 163, 168, 180, 180, 181]}, "(ζ, ζ, 0)": {"ζ = 0": [0, 0, 0, 5, 5, 20, 20, 21, 21, 31, 31, 56, 58, 91, 100, 116, 116, 127, 138, 138, 146, 146, 149, 159, 159, 164, 168, 178, 180, 180], "ζ = 1/4*": [-28, -22, -15, 24, 24, 28, 40, 41, 46, 56, 69, 74, 82, 89, 103, 130, 132, 134, 150, 153, 154, 156, 159, 160, 162, 163, 170, 171, 181, 185], "ζ = 1/2": [6, 8, 12, 15, 17, 19, 21, 33, 35, 43, 90, 90, 93, 115, 116, 138, 139, 139, 161, 163, 164, 167, 167, 168, 168, 173, 174, 175, 175, 185]}, "(0, 0, ζ)": {"ζ = 0": [0, 0, 0, 5, 5, 20, 20, 21, 21, 31, 31, 56, 58, 91, 100, 116, 116, 127, 138, 138, 146, 146, 149, 159, 159, 164, 168, 178, 180, 180], "ζ = 1/2*": [2, 2, 9, 9, 16, 19, 19, 21, 21, 30, 30, 43, 69, 87, 103, 117, 117, 135, 138, 138, 147, 147, 152, 159, 159, 164, 168, 180, 180, 180], "ζ = 1": [-1, -1, 15, 15, 16, 16, 21, 21, 28, 30, 30, 32, 75, 84, 104, 117, 117, 137, 137, 141, 147, 147, 159, 159, 161, 163, 168, 180, 180, 181]}}, "density_of_states": {"bin_width_cm-1": 10, "percent_of_modes": [2, 6, 7, 8, 3, 2, 1, 3, 6, 2, 3, 1, 3, 7, 4, 12, 10, 9, 5], "percent_imaginary": 5.9}, "mean_frequency_cm-1": null, "zero_point_energy_meV_per_atom": null, "vibrational_entropy_J_per_K_mol_atoms": null, "isochoric_heat_capacity_J_per_K_mol_atoms": null}, "structure": {"cell": {"a": 4.404, "c": 30.912}, "sites": [["Hg", "4e", 0, 0, 0.1942], ["Hg", "4e", 0, 0, 0.4037], ["Cd", "2a", 0, 0, 0], ["Te", "2c", 0, 0.5, 0.25], ["Se", "4f", 0, 0.5, 0.0476], ["Se", "4f", 0, 0.5, 0.6452]], "relaxed_in": "r²SCAN+rVV10", "starting_structure": "a calculated one, made by putting other elements into a structure from the Materials Project or the Crystallography Open Database and relaxing it with the learned potential PET-OMat"}, "ground_state": {"method": "r²SCAN+rVV10", "program": "our DFT code", "energy_above_hull_meV_per_atom": 23, "magnetic_order": "none"}, "notes_on_the_results": {"notes": ["The force constants are from frozen waves at 4 distinct wavevectors, on a superlattice that is at least 8 Å across. One 10.5 Å across wasn't run, since it might have passed our limits on one calculation's memory, time or number of runs. The softest waves were calculated again with more k-points. One more wave was calculated, where the interpolation was imaginary.", "It isn't settled whether any mode is imaginary. The lowest calculated mode is 1i cm⁻¹ at the zone-boundary point q = (0, 0, 1). That mode's stiffness is within the calculation's noise of zero. It has 78% of its kinetic energy on Hg and 11% on Te, and moves the atoms mostly perpendicular to c. Hg moves furthest.", "The sums over the modes don't count as values, since they need every mode to be real, which is in doubt. With every imaginary mode, which is 5.9% of all, taken as a real one of the same size, the sums over the zone give a mean frequency of 102 cm⁻¹, a zero-point energy of 18.9 meV per atom, and at 298 K an entropy of 51.0 and a heat capacity of 24.3 J/(K·mol of atoms).", "It's calculated as a metal, without LO–TO splitting, so if the real crystal has a gap, the top of each band of modes may be too low.", "The dispersion's lines are in the reciprocal axes of the conventional cell, and run from Γ up to the wave that doubles the primitive cell. A point with * is interpolated, which is least sure for the lowest branches, and can make a real mode imaginary. On a superlattice under 10 Å across, a low mode with * can be off by half or more, as one was in our test of HfVGe. A mode with * that lies below the lowest calculated one may be the interpolation's own error. Here the interpolation may well make the lowest modes too soft.", "The remaining notes are on the crystal's structure and ground state.", "The ground state's bands, in r²SCAN+rVV10, touch or overlap only slightly, and that functional can close a real gap."]}, "run_times": {"this_property": ["Our DFT code, r²SCAN+rVV10 single point, 80 runs: from 24 s (10 atoms, 392 k-points) to 11 min (20 atoms, 512 k-points) on 16 vCPUs, summing to 3.8 h.", "phonopy, phonon spectrum and thermal properties from given force constants (10 atoms): 2 s on 4 vCPUs (AMD EPYC).", "phonopy, phonon density of states from given force constants (10 atoms): 2 s on 4 vCPUs (AMD EPYC).", "phonopy, phonon dispersion from given force constants (10 atoms): 2 s on 4 vCPUs (AMD EPYC).", "Together these used 61 vCPU-hours."]}}